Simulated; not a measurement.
{"formula": "GaAs", "space_group": "F-43m", "property": "point defect", "of": {"defect": "interstitial Ta"}, "method": {"name": "HSE06 supercell at one k-point, with the atoms relaxed from where r²SCAN left them after a search in PBEsol, and corrected for its size, with r²SCAN's changes of energy in a larger supercell of 128 atoms", "program": "VASP 6.6.1, with our DFT code for the band gap and the permittivities, our DFT code for the step to the valence-band top, and pydefect 0.10.1 for the correction", "known_error": "Twelve levels of V to Ni in five semiconductors, none an oxide or halide, lay 0.2 eV too near the valence band on average and up to 0.75; those tests had no larger supercell, no relaxation in the hybrid and no 4d or 5d guest. This method failed a later check on impurities of many sorts, though it would have passed without the cases in Ge. It missed 11 of 52 measured levels, and we allowed at most a fifth. With each missed one put at a band edge, it was off by 17% of the gap on average, and a guess of mid-gap by 24%. That leaves out 54 more, which it hadn't settled or hadn't been run for. Of the 33 in hosts other than Ge it missed 2, and was off by 9%, against that guess's 24%. Any check of this hybrid's levels against measurement, here or in the notes, used r²SCAN's step from the supercell's highest filled level to the valence-band top. None was repeated with the hybrid's own step, which is used here. That step is calculated in our DFT code, and is taken to be the same in VASP."}, "notes": ["Where Ta has a partly filled d or f shell, its levels are less sure, since its starting structures and spins come from semilocal functionals, and a hybrid too can misplace such a shell.", "Each charge's spin was chosen at a k-point that splits degenerate levels, and in PBEsol unless another came close there, so a higher one may be the true one. Only its likeliest places were calculated, so a lower one may have been missed. Only the nearest neighbours are listed, so longer bonds may be left out.", "Spin–orbit coupling is left out, though it is strong in the 5d shell of Ta, so any level or spin that involves that shell is less sure."], "caution": "Some of these results are doubtful; see the notes after them.", "values": {"host_band_gap_eV": 1.35, "stable_charges": [2, 1, 0], "transition_levels": [{"charges": "+2/+1", "above_valence_band_eV": 0.89, "below_conduction_band_eV": 0.46}, {"charges": "+1/0", "above_valence_band_eV": 1.27, "below_conduction_band_eV": 0.08}], "capture_of_a_carrier": {"charge_before": 1, "captures": "hole", "zero_phonon_line_eV": 0.89, "relaxation_energy_eV": 0.22, "mean_phonon_energy_meV": 23, "huang_rhys_factor": null, "classical_barrier_to_nonradiative_capture_eV": null, "emission_peak_if_radiative_eV": 0.67, "emission_width_at_300_K_eV": 0.26}}, "structure": {"cell": {"a": 5.666}, "sites": [["Ga", "4a", 0, 0, 0], ["As", "4c", 0.25, 0.25, 0.25]], "relaxed_in": "r²SCAN", "starting_structure": "a measured one from the Crystallography Open Database"}, "ground_state": {"method": "r²SCAN", "program": "our DFT code", "energy_above_hull_meV_per_atom": 0, "magnetic_order": "none"}, "notes_on_the_results": {"notes": ["Charges from +5 to −1 were calculated, in a supercell of 54 atoms whose images lie 12.0 Å apart. There, at one mean-value k-point, away from Γ, VASP relaxed 26 defect structures with PBEsol, and then, with r²SCAN, the best at each charge that the defect held. A relaxation stops, often at its first step in the second functional, once it is predicted to gain under 4 meV more in the first or 8 meV in the second, and that gain is counted. One that runs out of steps may have up to 50 meV left. The size correction (after Kumagai and Oba) uses a static permittivity of 13.6.", "VASP then relaxed the perfect cell and seven of the defect's structures in HSE06, on the same lattice. The perfect cell's atoms hardly moved. The valence-band top is the perfect cell's highest level, moved by HSE06's own step from its k-point to the true top, and the gap of 1.4 eV is HSE06's by our DFT code. The step from the perfect cell's highest filled level to the valence-band top is 0.21 eV, by two HSE06 runs in our DFT code on r²SCAN's structures: the perfect supercell at its one k-point, and the crystal's own cell on a k-mesh. Having only one k-point shifts that level, usually downwards through the exact exchange, and counting the step from it cancels that error.", "With r²SCAN, VASP also relaxed the states that are stable or nearly so in a larger supercell, of 128 atoms whose images lie 16.0 Å apart, and corrected them likewise. That changed their energies by −0.04 eV at +3, −0.07 eV at +2, −0.06 eV at +1 and −0.04 eV at 0. HSE06 wasn't run in that cell, and its energies at those charges are given the same changes.", "As the Fermi level rises through the gap, the defect's charge goes from +2 to +1, then 0. (+2/+1) lies 0.89 eV above the valence-band top and 0.46 eV below the conduction-band bottom. (+1/0) lies 1.27 eV above the valence-band top and 0.08 eV below the conduction-band bottom. No negative state was found to be stable in the gap (though the crossing (0/−1) lies only 0.49 eV inside the conduction band).", "Counting from the valence-band top, the study from r²SCAN's energies, in the same gap, has (+2/+1) at 0.80 eV; (+1/0) at 1.18 eV.", "At a charge of +2, with three unpaired electrons and 78% of the atoms' spin on one Ta, it has 4 Ga at 2.67 Å and 6 As at 2.83 Å. At a charge of +1, with two unpaired electrons and 76% of the atoms' spin on one Ta, it has 4 Ga at 2.58 to 2.71 Å and 6 As at 2.82 to 2.93 Å. At a charge of 0, with one unpaired electron and 74% of the atoms' spin on one Ta, it has 4 Ga at 2.52 to 2.73 Å and 6 As at 2.81 to 2.89 Å.", "The defect's own relaxation in HSE06 gained 0.00 eV at +5, 0.00 eV at +4, 0.02 eV at +3, 0.02 eV at +2, 0.01 eV at +1, 0.01 eV at 0 and 0.01 eV at −1.", "At a charge of +1 the defect can capture a hole from the valence-band top, which frees 0.89 eV. The atoms then move, by 2.4 amu^½ Å in mass-weighted distance, and give 0.22 eV to phonons, so the emission peaks at 0.67 eV. Of that relaxation, 0.06 eV is the correction for the cell's size, mostly for the ions' polarisation beyond it. The motion and its forces are only those within the cell. By the forces that set off that motion, the phonons' mean energy is 23 meV. That makes the band 0.17 eV wide at half its height in the cold, and 0.26 eV at 300 K. The classical barrier to capture and the Huang–Rhys factor are too sensitive to the small forces that were left on the initial structure to be given. Any error in HSE06's gap passes into these energies. Stiff modes rule the phonons' mean energy, so a Huang–Rhys factor made from it would be a lower bound. This isn't the light of a transition within Ta's own d or f shells, which wasn't calculated. In our one test, HSE06 put the emission of C in GaN 0.6 eV too low.", "In r²SCAN another spin lay about as low at a charge of +1. The hybrid may not have been run with that spin, so such a charge may be more stable than it seems here.", "The functionals r²SCAN, HSE06 and DD-RSH-CAM agree that this defect can turn positive (a donor level), and that it is stable at a charge of +2, +1 and 0. A level counts here however deep it is, and needn't dope the crystal. Of the levels that can be compared, (+2/+1) differs most: r²SCAN, HSE06 and DD-RSH-CAM put it 59%, 66% and 67% of the way up their gaps, and differ by 8% of the gap. These results aren't independent: each hybrid starts from r²SCAN's structures and spins and tries no other charge, and r²SCAN takes HSE06's band edges. In this comparison HSE06's valence-band top rests on its own step from the supercell's k-point, and DD-RSH-CAM's on r²SCAN's, which can by itself part their levels.", "The remaining notes are on the crystal's structure and ground state.", "At its size, the gap in r²SCAN is typically 20 to 40% too narrow, by our tests, and can be under half the real one."]}, "run_times": {"this_property": ["Our DFT code, r²SCAN single point (2 atoms, 6×6×6 k-mesh): 3 s on 4 vCPUs (AMD EPYC).", "Our DFT code, HSE06 single point with band energies (2 atoms, 7×7×7 k-mesh, bands at 1 k-point): 8 s on 16 vCPUs (AMD EPYC).", "Our DFT code, r²SCAN single point with band energies (2 atoms, 7×7×7 k-mesh, bands at 4 k-points): 4 s on 4 vCPUs (AMD EPYC).", "Our DFT code, r²SCAN DFPT Γ-point phonons, permittivity and Born charges with their ground state (2 atoms, 8×8×8 k-mesh, further k-points of its own for the field's response): 16 s on 4 vCPUs (Intel Xeon).", "pydefect, finite-size charge corrections, 42 runs: 1 to 4 s each on 4 vCPUs (AMD EPYC), summing to 89 s.", "Our DFT code, HSE06 single point of the perfect supercell for the step to the valence-band top (54 atoms, 1 k-point): 38 s on 16 vCPUs (Intel Xeon).", "Our DFT code, HSE06 single point with band edges for the step to the valence-band top (2 atoms, 576 k-points): 17 s on 16 vCPUs (Intel Xeon).", "Its runs, timed or not, include those on the perfect crystal, and the semilocal search for the defect's structures."]}}